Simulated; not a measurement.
{"formula": "MgCd3Br8", "space_group": "R-3m", "property": "Bader charges", "method": {"name": "r²SCAN+rVV10, with Bader's analysis of the density", "program": "our DFT code", "known_error": "In our tests on over 100 crystals, our DFT code's and VASP's mean charges of an element differed by 0.01 e in the median, and by about 0.3 e at most, in perchlorates, where our DFT code's match a calculation with all the electrons."}, "notes": ["Sites are numbered by element in the order of the structure's list, and are given only where an element's atoms differ by 0.05 e or more.", "A Bader charge is not an oxidation state: in a salt it's usually smaller, and in an alloy it also counts how the atoms share the space.", "Our own script averages the atoms' charges, and gives any maximum of the density on a bond between two like atoms of a non-metal or metalloid to those atoms.", "The remaining notes are on the crystal's structure and ground state.", "The gap of a halide in r²SCAN+rVV10 is typically 25 to 35% too narrow, by our tests."], "structure": {"cell": {"a": 7.894, "c": 18.882}, "sites": [["Mg", "3a", 0, 0, 0], ["Cd", "9e", 0.5, 0, 0], ["Br", "6c", 0, 0, 0.2502], ["Br", "18h", 0.1617, 0.8383, 0.0817]], "relaxed_in": "r²SCAN+rVV10", "starting_structure": "a calculated one from the Alexandria database"}, "values": {"mean_charges_e": {"Mg": 1.71, "Cd": 1.08, "Br": -0.62}, "charges_of_unlike_sites_e": {"Br1": -0.53, "Br2": -0.65}, "mean_basin_volumes_Å3": {"Mg": 6.0, "Cd": 16.8, "Br": 35.2}}, "ground_state": {"method": "r²SCAN+rVV10", "program": "our DFT code", "energy_above_hull_meV_per_atom": 5, "magnetic_order": "none"}, "notes_on_the_results": {"notes": ["The remaining notes are on the crystal's structure and ground state.", "The crystal's relaxation began in space group C2/m with 12 atoms in the primitive cell, and ended within 0.03 Å of the higher symmetry of space group R-3m."]}, "run_times": {"this_property": ["Our DFT code, r²SCAN+rVV10 single point with Bader charges (12 atoms, 5×5×5 k-mesh): 7 s on 16 vCPUs (AMD EPYC)."]}}